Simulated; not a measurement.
{"material": "amorphous Sn₆₀In₄₀ oxide", "family": "amorphous oxide semiconductors", "design": {"base": "In", "second": "Sn", "second_percent": 60, "third": null, "third_percent": 0, "fourth": null, "fourth_percent": 0}, "nominal_atomic_percent": {"In": 14.29, "O": 64.29, "Sn": 21.43}, "method": "One cell of this glass, which learned potentials quenched from the melt and DFT then relaxed. One cell's values scatter about the glass's. Springs kept the hot anions from pairing. So fast a quench leaves more disorder than a real glass has, and the composition may really crystallise or unmix. VASP then calculated the cells in r²SCAN+rVV10 at one k-point, without spin. A cell counts as relaxed if no force is over 0.15 eV/Å. A learned potential proposes how the ions follow a strain or a field, and directions in which it slides are pinned. That can leave one cell's modulus a fifth too high. The moduli are Voigt's averages, an upper bound. Neighbours are counted within 1.32 times the cation's usual distance to its three nearest anions, and their means are over the cations. The mean bond length averages each kind of bond's median. The formation energy is from the elements' crystals and molecules, whose runs had their own cutoff and k-meshes, with no correction. The electrons' responses are plain r²SCAN's. ε∞ is from our DFT code, by perturbation theory on a 3×3×3 mesh, with the cells as VASP had relaxed them. The ions' part of κ is VASP's, with Born charges from a finite field at one k-point. The spectrum is VASP's, of independent electrons on a 3×3×3 mesh, with the empty bands raised by HSE06's shift. Tauc's line is fitted where α is 30,000 to 200,000 per cm, and no gap is given where it ends well below the cells' lowest transitions. The index is at 633 nm, from our DFT code's ε∞, with that spectrum's dispersion.", "check_against_measurements": {"summary": "Against measurements on dense films and bulk glasses of oxides and oxynitrides, this method's mean error, and its root-mean-square error in a change, were: density 1% low and 5% (45 cases); Young's modulus 18% low and 21% (29 cases); index 1% high and 3% (34 cases); dielectric constant κ 3% low and 37% (76 cases); Tauc gap 13% low and 23% (31 cases, and 1 with no value). Over amorphous materials of all sorts, they were 1% high and 2% for 50 bond lengths, and 1% high and 13% for 53 coordination numbers. No formation energy or thermal conductivity was compared. Those cases had ε∞ from VASP's finite field at one k-point, so the index and κ with our DFT code's ε∞ haven't been compared with measurements.", "properties": {"density": {"bar": "met", "least_change_taken_as_resolved": "12%"}, "Young's modulus": {"bar": "missed, with an error in a change of 21% (23% among films), against a bar of 11% and 64% for predicting no change", "least_change_taken_as_resolved": "26%"}, "refractive index": {"bar": "missed, with an error in a change of 4.1% among films, against a bar of 3.5% and 19% for predicting no change", "least_change_taken_as_resolved": "7%"}, "dielectric constant κ": {"bar": "missed, with an error in a change of 37% (45% among films), against a bar of 15% and 90% for predicting no change", "least_change_taken_as_resolved": "57%"}, "mean bond length": {"bar": "missed, with an error in a change of 2.7% among films, against a bar of 2% and 22% for predicting no change", "least_change_taken_as_resolved": "4%"}, "mean coordination number": {"bar": "missed, with an error in a change of 13% (15% among films), against a bar of 10% and 69% for predicting no change", "least_change_taken_as_resolved": "17%"}}}, "atoms_in_the_cell": {"In": 14, "O": 63, "Sn": 21}, "density_g_per_cm3": 6.621, "youngs_modulus_gpa": 113.132, "mean_coordination": 5.857, "mean_bond_length_angstrom": 2.108, "formation_energy_ev_per_atom": -1.763, "static_dielectric_constant": 15.075, "refractive_index": 2.147, "tauc_gap_ev": 2.219, "bulk_modulus_gpa": 118.0, "shear_modulus_gpa": 42.207, "electronic_dielectric_constant": 4.342, "hse06_gap_between_levels_at_gamma_ev": 2.101, "failures": [], "structure_from_the_learned_potential": {"cubic_cell_side_angstrom": 10.882, "positions_angstrom": {"In": [[1.323, 5.604, 6.725], [4.528, 9.939, 10.576], [10.617, 5.933, 9.947], [4.312, 9.81, 3.269], [1.267, 8.387, 4.774], [1.878, 3.277, 10.006], [4.512, 6.021, 7.812], [3.95, 6.298, 0.039], [4.969, 3.677, 2.262], [2.143, 1.083, 7.586], [9.433, 5.587, 4.785], [7.347, 0.649, 9.066], [6.446, 3.804, 4.882], [7.464, 10.293, 1.005]], "O": [[3.087, 10.71, 1.113], [3.462, 5.465, 1.948], [2.326, 9.193, 3.193], [4.178, 3.703, 4.227], [2.621, 8.452, 6.527], [0.228, 10.483, 1.622], [8.811, 5.916, 0.494], [8.089, 6.987, 3.441], [3.548, 9.912, 8.711], [0.768, 4.318, 8.328], [3.494, 8.264, 0.598], [3.281, 5.677, 6.164], [9.197, 4.323, 9.185], [1.068, 9.553, 10.24], [1.669, 3.509, 2.929], [8.809, 9.358, 7.072], [2.461, 2.71, 6.116], [1.17, 4.916, 0.189], [5.878, 4.749, 6.694], [6.842, 5.715, 9.381], [8.892, 0.184, 10.483], [0.808, 10.259, 7.77], [6.031, 3.893, 0.536], [8.449, 8.436, 0.994], [5.986, 6.758, 0.805], [3.043, 7.013, 9.077], [10.337, 8.606, 3.352], [0.255, 10.251, 5.085], [5.757, 5.419, 3.491], [5.776, 0.868, 10.536], [0.635, 7.282, 1.14], [8.439, 6.158, 6.635], [5.982, 9.297, 2.145], [0.478, 1.778, 9.073], [10.368, 5.554, 2.852], [0.146, 1.754, 6.412], [8.346, 4.023, 4.073], [3.522, 0.21, 6.253], [0.142, 4.36, 5.53], [1.908, 6.379, 3.925], [6.553, 9.261, 10.147], [3.661, 2.78, 0.849], [9.125, 7.406, 9.282], [3.316, 2.056, 9.073], [4.08, 4.629, 9.545], [5.781, 1.958, 5.699], [1.966, 1.177, 3.945], [6.187, 10.705, 7.543], [5.534, 9.83, 5.069], [6.538, 2.52, 3.076], [8.919, 2.921, 0.921], [0.526, 7.12, 8.264], [4.617, 7.67, 3.845], [8.389, 0.401, 2.526], [10.277, 1.844, 3.527], [8.568, 3.462, 6.674], [6.852, 2.961, 9.111], [1.093, 1.889, 0.62], [4.312, 1.062, 3.153], [5.489, 7.791, 7.462], [8.664, 0.386, 5.131], [10.788, 7.077, 5.775], [8.985, 1.156, 7.921]], "Sn": [[9.565, 7.62, 7.351], [10.052, 10.846, 6.668], [8.497, 2.48, 2.786], [10.866, 0.446, 10.61], [4.968, 2.776, 10.033], [1.381, 5.368, 2.185], [2.494, 1.565, 2.026], [7.86, 4.186, 10.752], [6.263, 7.307, 2.743], [10.092, 10.629, 3.41], [6.835, 0.279, 5.732], [10.12, 2.935, 7.826], [1.737, 9.06, 1.263], [7.525, 4.697, 7.774], [0.865, 2.709, 4.682], [9.602, 7.245, 2.081], [1.927, 8.658, 8.508], [3.816, 5.829, 4.206], [3.84, 1.778, 4.994], [7.444, 7.429, 10.385], [4.537, 9.41, 6.907]]}}, "structure_relaxed_by_dft": {"cubic_cell_side_angstrom": 10.861, "positions_angstrom": {"In": [[1.328, 5.603, 6.714], [4.511, 9.928, 10.552], [10.599, 5.931, 9.936], [4.301, 9.792, 3.276], [1.27, 8.368, 4.761], [1.892, 3.284, 9.971], [4.513, 6.001, 7.815], [3.943, 6.283, 0.049], [4.962, 3.651, 2.268], [2.15, 1.061, 7.574], [9.416, 5.582, 4.778], [7.339, 0.646, 9.054], [6.461, 3.793, 4.884], [7.435, 10.277, 1.007]], "O": [[3.068, 10.703, 1.092], [3.458, 5.458, 1.956], [2.324, 9.171, 3.178], [4.164, 3.696, 4.23], [2.622, 8.419, 6.514], [0.241, 10.486, 1.622], [8.789, 5.898, 0.498], [8.078, 6.991, 3.453], [3.538, 9.896, 8.684], [0.766, 4.314, 8.311], [3.488, 8.251, 0.593], [3.287, 5.659, 6.165], [9.18, 4.316, 9.16], [1.058, 9.543, 10.214], [1.664, 3.507, 2.927], [8.777, 9.344, 7.04], [2.461, 2.701, 6.12], [1.176, 4.912, 0.187], [5.861, 4.743, 6.681], [6.802, 5.713, 9.361], [8.879, 0.173, 10.459], [0.8, 10.222, 7.746], [6.024, 3.884, 0.544], [8.426, 8.422, 0.985], [5.972, 6.746, 0.815], [3.029, 6.989, 9.062], [10.318, 8.595, 3.332], [0.265, 10.23, 5.074], [5.761, 5.401, 3.488], [5.772, 0.872, 10.536], [0.629, 7.273, 1.126], [8.418, 6.146, 6.635], [5.974, 9.274, 2.159], [0.478, 1.77, 9.042], [10.35, 5.546, 2.842], [0.14, 1.751, 6.385], [8.343, 4.026, 4.032], [3.517, 0.193, 6.221], [0.137, 4.353, 5.536], [1.899, 6.358, 3.934], [6.527, 9.249, 10.121], [3.651, 2.776, 0.845], [9.09, 7.404, 9.261], [3.324, 2.028, 9.055], [4.057, 4.605, 9.535], [5.774, 1.956, 5.702], [1.957, 1.17, 3.934], [6.176, 10.682, 7.538], [5.552, 9.795, 5.057], [6.532, 2.494, 3.08], [8.897, 2.894, 0.897], [0.515, 7.11, 8.254], [4.6, 7.653, 3.869], [8.381, 0.397, 2.514], [10.264, 1.847, 3.511], [8.539, 3.457, 6.637], [6.836, 2.957, 9.086], [1.078, 1.913, 0.61], [4.305, 1.06, 3.143], [5.49, 7.773, 7.468], [8.653, 0.382, 5.111], [10.754, 7.073, 5.761], [8.964, 1.161, 7.898]], "Sn": [[9.538, 7.612, 7.336], [10.036, 10.825, 6.651], [8.486, 2.469, 2.77], [10.845, 0.455, 10.586], [4.961, 2.763, 10.019], [1.381, 5.361, 2.181], [2.475, 1.566, 2.014], [7.843, 4.179, 10.728], [6.246, 7.29, 2.758], [10.083, 10.615, 3.401], [6.83, 0.278, 5.731], [10.102, 2.935, 7.789], [1.73, 9.046, 1.253], [7.505, 4.683, 7.762], [0.866, 2.71, 4.676], [9.579, 7.234, 2.072], [1.922, 8.635, 8.492], [3.813, 5.809, 4.209], [3.836, 1.777, 4.985], [7.413, 7.422, 10.361], [4.534, 9.379, 6.886]]}}, "run_times": ["melt and quench on the learned potential PET-MAD-S 1.6, 6 runs (98 atoms): 6,487 to 17,999 s each on 4 vCPUs (AMD EPYC).", "r²SCAN response to a field in our DFT code, 4 runs (98 atoms): 29 to 35 s each on one H100."]}